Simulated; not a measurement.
{"formula": "BaLaGaO4", "space_group": "P2_12_12_1", "property": "vacancy", "of": {"defect": "Ga vacancy", "charge": 0}, "method": {"name": "r²SCAN supercell, relaxed in a fixed cell", "program": "dft", "known_error": "In 25 pure metals the vacancy's energy was 0.3 eV from the measured one on average and up to 1.1 eV off, and five vacancies other than O's in compounds with a gap were 0.2 to 1.1 eV too low; no alloy or metallic compound was checked, and of magnetic compounds only two oxides, whose O vacancies were 0.3 and 0.9 eV too high."}, "notes": ["It is in a supercell of 112 atoms that repeats every 12.4 Å.", "In the compound the chemical potential of Ga is at most its element's, and wherever it is lower, the vacancy costs less by as much.", "Only the neutral defect was calculated, though in a crystal with a gap a charged one may cost less.", "The remaining notes are on the crystal's structure and ground state.", "The gap in r²SCAN is typically 20 to 30% too narrow, by our tests."], "caution": "Some of these results are doubtful; see the notes after them.", "values": {"formation_energy_with_its_atom_put_in_its_element_eV": 7.78, "the_same_with_no_atom_moved_eV": 9.28, "element_as": "α-Ga (space group Cmce)", "change_of_net_moment_muB": 1.0}, "structure": {"cell": {"a": 5.913, "b": 7.264, "c": 10.011}, "sites": [["Ba", "4a", 0.0096, 0.0812, 0.4206], ["La", "4a", 0.0146, 0.2469, 0.7997], ["Ga", "4a", 0.0143, 0.5317, 0.4158], ["O", "4a", 0.0016, 0.4007, 0.5746], ["O", "4a", 0.1474, 0.7516, 0.4633], ["O", "4a", 0.2416, 0.4421, 0.3044], ["O", "4a", 0.2456, 0.9879, 0.1808]], "relaxed_in": "r²SCAN", "starting_structure": "a measured one from the Crystallography Open Database"}, "ground_state": {"method": "r²SCAN", "program": "dft", "energy_above_hull_meV_per_atom": 0, "magnetic_order": "none"}, "notes_on_the_results": {"notes": ["Relaxing moves the nearest atoms: 4 O by between 0.59 Å inwards and 0.25 Å outwards. The distances that shorten by 0.4 Å or more, to under 3.6 Å, are 1 O–O from 2.91 to 1.33 Å, 1 Ba–O from 3.43 to 2.91 Å and 1 O–O from 3.75 to 3.15 Å.", "The crystal's gap in r²SCAN is 4.73 eV, and the vacancy leaves 2.0 electrons in it, about 0.4 eV above the valence band, and 1.0 empty states in it, about 1.3 eV above the valence band. Further filled levels lie up to about 0.2 eV above the valence band.", "Many real oxides, nitrides and halides trap a hole on one or two anions beside a cation's vacancy, and a functional without exact exchange tends to spread it. So such a vacancy's empty levels may lie much deeper in the gap, and nothing here shows that it is a shallow acceptor.", "A learned potential (PET-OMat) gave DFT its first guess. It also pushed the atoms around this vacancy to look for other minima, and the lowest that it reached in that way led DFT to a higher form. Eight further starting structures for DFT had a new bond between two of the vacancy's anions, or one anion moved into the empty site. One of the first kind gave the lowest form. Also relaxed: the same site from a pushed guess, 0.09 eV higher (its largest move is O's 1.00 Å, its shortest new contact is O–O at 1.34 Å and its highest filled level lies about 0.4 eV above the valence band); the same site from a starting structure with bonded anions, 0.13 eV higher (its largest move is O's 1.54 Å, its shortest new contact is O–O at 1.37 Å and its highest filled level lies about 0.5 eV above the valence band); the same site from a starting structure with bonded anions, 0.18 eV higher (its largest move is O's 1.18 Å, its shortest new contact is O–O at 1.33 Å and its highest filled level lies about 0.5 eV above the valence band); the same site from its first guess, 0.96 eV higher."]}, "run_times": {"this_property": ["The learned potential PET-OMat, relaxations of a supercell with a vacancy (111 atoms, 1 defect position): 66 s on 16 vCPUs (Intel Xeon).", "r²SCAN relaxation in a fixed cell, 23 runs (4 k-points): from 69 s (111 atoms, 9 steps) to 7.2 min (111 atoms, spin-polarised, 12 steps) on 16 vCPUs (Intel Xeon), summing to 72 min.", "r²SCAN single point, 28 runs (111 atoms, spin-polarised): from 40 s (4 k-points) to 6.0 min (16 k-points) on 16 vCPUs, summing to 56 min.", "r²SCAN single point, 2 runs (28 atoms): 20 s (16 k-points) and 37 s (64 k-points) on 4 vCPUs (Intel Xeon 6975P-C).", "Together these used 34 vCPU-hours.", "Its runs, timed or not, include those on the perfect crystal, but not any shared ones behind its element's energy."]}}